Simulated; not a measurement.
{"formula": "NaAl(PO4)F", "space_group": "C2/c", "property": "elastic stiffness", "method": {"name": "r²SCAN, from the stresses under strains of about 1% with the atoms relaxed, at 0 K", "program": "dft", "known_error": "In our tests of r²SCAN on semiconductors and insulators without moments, the bulk modulus was typically 6% from the measured one (167 crystals), and the shear modulus 4%, mostly too high (57)."}, "notes": ["The constants are the independent ones, in Voigt's notation, with x along a and y in the plane of a and b.", "The first three moduli are a polycrystal's, as Hill's means of Reuss's and Voigt's bounds, and they give the sound speeds and the Debye temperature. The hydrostatic bulk modulus is a single crystal's, in the limit of zero pressure. The minimum conductivity is Cahill's estimate of what vibrations alone would carry in the same solid fully disordered, at high temperature, and isn't the crystal's.", "An elastically stable crystal can still have unstable vibrations.", "The remaining notes are on the crystal's structure and ground state.", "The gap in r²SCAN is typically 20 to 30% too narrow, by our tests."], "structure": {"cell": {"a": 6.414, "b": 8.228, "c": 6.879, "beta": 115.46}, "sites": [["Na", "4e", 0, 0.332, 0.25], ["Al", "4a", 0, 0, 0], ["P", "4e", 0, 0.6828, 0.25], ["O", "8f", 0.0947, 0.2095, 0.6217], ["O", "8f", 0.1916, 0.43, 0.9027], ["F", "4e", 0, 0.07, 0.25]], "relaxed_in": "r²SCAN", "starting_structure": "a measured one from the Crystallography Open Database"}, "values": {"bulk_modulus_GPa": 119, "shear_modulus_GPa": 76.1, "young_modulus_GPa": 188, "poisson_ratio": 0.24, "elastically_stable": true, "elastic_constants_GPa": {"C11": 191, "C12": 69.5, "C13": 60.9, "C22": 314, "C23": 65.2, "C33": 212, "C44": 47.8, "C55": 97.9, "C66": 85.8, "C15": 31.8, "C25": 6.4, "C35": 0.1, "C46": 14.4}, "density_g_per_cm3": 3.32, "hydrostatic_bulk_modulus_GPa": 116, "bulk_modulus_bounds_GPa": [116, 123], "shear_modulus_bounds_GPa": [71.1, 81.1], "universal_anisotropy_index": 0.76, "bulk_over_shear_modulus": 1.57, "young_moduli_along_x_y_z_GPa": [155, 279, 186], "linear_compressibilities_along_x_y_z_per_TPa": [3.85, 1.72, 3.08], "longitudinal_sound_speed_km_per_s": 8.15, "transverse_sound_speed_km_per_s": 4.79, "mean_sound_speed_km_per_s": 5.31, "debye_temperature_K": 727, "minimum_lattice_thermal_conductivity_W_per_m_K": 2.1}, "measured": ["Measured: density 3.29 g/cm³ (lacroixite, monoclinic)."], "ground_state": {"method": "r²SCAN", "program": "dft", "energy_above_hull_meV_per_atom": 0, "magnetic_order": "none"}, "run_times": {"this_property": ["r²SCAN relaxation in a fixed cell for the elastic constants, 9 runs (16 atoms, 120 k-points): from 7 s (2 steps) to 20 s (6 steps) on 16 vCPUs (AMD EPYC), summing to 2.2 min."]}}